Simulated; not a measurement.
{"property": "hyperfine couplings of a paramagnetic defect, as ESR and ENDOR would see them", "host": "monoclinic HfO₂", "formula": "HfO2", "defect": "Ca on a site of Hf next to S on a site of O", "symbol": "Ca_Hf–S_O", "charge": -1, "spin_S": "1/2", "lies_on": "site 2 of O's 2 kinds (3 Hf at a mean 2.08 Å in the crystal)", "method": "Every coupling is calculated by DFT, and not measured, in the plane-wave PAW program VASP 6.6.1 (a patched build), with the tensors as in Szász, Hornos, Marsman and Gali (Phys. Rev. B 88, 075202). Each is under its method's name: the screened hybrid HSE06; DD-PBE0, an unscreened hybrid with a share of 1/ε∞ = 0.22 of exact exchange (with ε∞ from r²SCAN in our DFT code); the meta-GGA r²SCAN; or the GGA PBEsol. With less exact exchange a trapped carrier tends to spread further. The cell has 144 sites, on r²SCAN's lattice from our DFT code, with the Γ point alone, a cutoff of 400 eV and the PAW files Ca_sv_GW, Hf_sv, O and S_GW. The starting structure and the spin came from an earlier search over sites, shapes and spins, in r²SCAN and HSE06 in our DFT code. HSE06 relaxed it at that spin, aiming at forces under 0.05 eV/Å. Each method was then made self-consistent at that one structure and spin, from HSE06's orbitals. The contact term includes VASP's perturbative term for the core's polarisation at O, which VASP finds with a GGA's potential in every method. It leaves out the frozen core's polarisation at Ca, Hf and S. No quadrupole coupling is given for Hf, as the field gradient there depends too much on the PAW file or on spin–orbit coupling. The calculation is scalar-relativistic, with no spin–orbit coupling, and so has no g shift and no orbital term. It has no vibrations either. Nuclear spins, moments and abundances are from EasySpin's table, after Stone (IAEA INDC(NDS)-0658 and 0650).", "lab_check": "For nuclei other than transition-metal guests' own, the method passed its check against 73 measured couplings of 45 centres: HSE06's median error in a coupling's size was 7%, with 65 within 30%. DD-PBE0's was 7%, r²SCAN's 10% and PBEsol's 19%. HSE06's median error in 16 measured quadrupole couplings' sizes was 8%, and 58 of 71 centres had the point group of their source's model. Signs weren't checked, and many of the measured values were read from abstracts or from others' tables. Another 8 measured centres have no finished calculation.", "known_error": "In tests in HSE06 on a few centres, the largest coupling of the atom with the most spin changed by up to 7% in a cell twice as large (5 centres, in SiC, AlN, Si₃N₄ and HfO₂), by up to 3% with a higher cutoff and finer grids (9 centres), and by under 1% when relaxed further (10). In the first two of those tests, weaker couplings changed by up to 11% and 6%. All of those were at the Γ point. For five more centres in smaller cells of InGaZnO₄, In₂O₃ and ZnO, three of them at a mean-value point, the higher cutoff and finer grids changed none by over 4%. In narrower gaps the spin reaches further, and the errors are larger: for Se⁺ in Si, in PBEsol, 512 sites on a mesh changed the nearest Si's coupling by about 20%, and a weaker one by over a factor of two. Each PAW file was tested on a few small radicals or free ions, against all-electron X2C in PySCF in the same functional, with the coupling's operator by our own code. Each isotope below has VASP's error in a for the worst test with s-like spin, and for the worst with pure p or d spin, whose a comes from polarisation alone, where there was such a test. Those errors are percentages of the all-electron HSE06 value, and a positive one lies on the side away from zero. With p or d spin, much of r²SCAN's and PBEsol's difference from HSE06 in a is this error in the core's treatment, so b and the atoms' spins compare the functionals more fairly. The field gradients weren't tested in that way. Quadrupole couplings of B, Zn, Ga, Ge and In may be somewhat off. Searching 61 defects again, with three times the random moves, found a lower state at 7 of their 183 stable charges (4%).", "definitions": "Couplings are for H = S·A·I, with the state's whole spin S, and include the sign of the isotope's magnetic moment. The isotropic part a is the contact term. The axial part b is half of the dipolar principal value of largest size, so an axial tensor has a + 2b along its axis and a − b across it. At g = 2, 28.0 MHz splits a line by 1 mT. Vzz is the electric field gradient's principal value of largest size, and η is |Vxx − Vyy|/|Vzz|. In the methods other than HSE06, b and Vzz are from the principal values whose axes lie nearest to HSE06's. An atom's spin is the net spin, in electrons, of all the space that is nearer to it than to any other atom, so a vacancy's is shared among its neighbours. The parts by angular momentum are those within its PAW sphere, which misses much of a diffuse orbital and can take in some of a neighbour's. Places are in Å from the defect's middle. They and the axes are in the Cartesian frame of the primitive cell below. A small v is a vacancy.", "notes": ["In the search this charge was never the lowest, at any Fermi level in the gap, so it would be seen only out of equilibrium, as after light or irradiation.", "A list of an atom's neighbours stops at twelve, so more can lie within its range of lengths."], "structure_in_HSE06": {"in_words": "One Ca lies on a 7-fold site of Hf, with 6 O at 2.19 to 2.40 Å and 1 S at 2.90 Å. One S lies between the sites, with 8 O at 2.35 to 3.00 Å, 3 Hf at 2.43 to 2.75 Å and 1 Ca at 2.90 Å. A 3-fold site of O is empty, 2.20 Å from the Ca and 1.03 Å from the S. Those two atoms are 2.90 Å apart.", "atoms_as_element_x_y_z_spin": ["Ca -0.40 -0.34 -1.59 0.02", "S 0.07 -0.05 1.25 0.58", "O 0.78 1.38 -2.26 0.00", "O 1.52 -1.35 -1.17 0.02", "O -1.14 -1.84 -3.08 0.00", "Hf -1.05 2.11 1.10 0.01", "O -0.20 1.43 3.06 0.27", "O -1.58 -1.91 -0.30 0.04", "Hf 2.33 -0.82 0.62 0.00", "O -1.62 0.84 -3.27 0.00", "O -2.05 0.99 -0.46 0.01", "O 1.05 -2.42 1.26 0.03", "Hf -1.27 -0.28 3.63 -0.01", "O 0.85 2.93 1.27 0.00", "O -2.51 0.82 2.10 0.00", "O -1.98 -1.77 2.28 0.00", "O 2.77 0.75 2.03 0.01"]}, "spin_on_all_atoms_by_element": {"HSE06": {"Ca": 0.02, "Hf": 0.0, "O": 0.4, "S": 0.58}, "DD-PBE0": {"Ca": 0.02, "Hf": 0.0, "O": 0.4, "S": 0.58}, "r²SCAN": {"Ca": 0.02, "Hf": 0.0, "O": 0.42, "S": 0.56}, "PBEsol": {"Ca": 0.02, "Hf": 0.02, "O": 0.44, "S": 0.53}}, "isotopes": {"³³S": {"I": "3/2", "γ/2π_MHz/T": 3.272, "Q_barn": -0.0678, "natural_abundance_percent": 0.76, "tests_on_radicals": {"with s-like spin": {"all_electron_a_in_HSE06_MHz": 230, "VASP's_error_percent": {"HSE06": 1, "r²SCAN": -3, "PBEsol": 3}}, "with pure p spin": {"all_electron_a_in_HSE06_MHz": 34.3, "VASP's_error_percent": {"HSE06": -1, "r²SCAN": -18, "PBEsol": 18}}, "VASP's_error_in_b_in_HSE06_percent": 0}}, "⁴³Ca": {"I": "7/2", "γ/2π_MHz/T": -2.869, "Q_barn": -0.0408, "natural_abundance_percent": 0.135, "tests_on_radicals": {"with s-like spin": {"all_electron_a_in_HSE06_MHz": -299, "VASP's_error_percent": {"HSE06": 2, "r²SCAN": 3, "PBEsol": 3}}, "VASP's_error_in_b_in_HSE06_percent": -3}}, "¹⁷O": {"I": "5/2", "γ/2π_MHz/T": -5.774, "Q_barn": -0.0256, "natural_abundance_percent": 0.038, "tests_on_radicals": {"with s-like spin": {"all_electron_a_in_HSE06_MHz": -275, "VASP's_error_percent": {"HSE06": 3, "r²SCAN": 15, "PBEsol": 6}}, "with pure p spin": {"all_electron_a_in_HSE06_MHz": -58.8, "VASP's_error_percent": {"HSE06": 5, "r²SCAN": 69, "PBEsol": 19}}, "VASP's_error_in_b_in_HSE06_percent": 2}}, "¹⁷⁷Hf": {"I": "7/2", "γ/2π_MHz/T": 1.728, "Q_barn": 3.37, "natural_abundance_percent": 18.6, "tests_on_radicals": {"with pure d spin": "none", "with s-like spin": {"all_electron_a_in_HSE06_MHz": 511, "VASP's_error_percent": {"HSE06": 10, "r²SCAN": 10, "PBEsol": 12}}, "VASP's_error_in_b_in_HSE06_percent": -7}}}, "about_the_shells": "No symmetry was imposed on the runs. The approximate point group has those of the crystal's operations that keep the nearby atoms within 0.07 Å (0.2 Å in a flexible network, if its bonds match), and the main spins and their couplings within 15%, in HSE06 or on a mesh if one was run. Spins and tensors are averaged over it, since the supercell and its k-point often have less symmetry than the defect. Where they split like nuclei by more than that, the group found is too low. A shell is the nuclei of one element that lie about as far from the defect's middle and whose principal values match within about 5% of the largest, by symmetry or by chance. Its values are their mean, and its place, neighbours and axis are those of one of them. Only the defect's own atoms, those with the most spin and the most strongly coupled are given, and none that lies nearly as close to the defect's image in the next cell. The values are for one frozen structure, whose spin can be gathered on fewer atoms than ESR finds. A real centre that hops or tunnels between like distortions shows their average, and one on another of the host's sites may differ.", "approximate_point_group": "C1", "shells": [{"nucleus": "³³S", "count": 1, "role": "the defect's own and the one with the most spin in HSE06", "place_Å": "0.07 -0.05 1.25", "neighbours": "2 O at 2.35 to 2.57 Å, 3 Hf at 2.43 to 2.75 Å and 1 Ca at 2.90 Å", "spin_on_each_atom": {"HSE06": 0.585, "DD-PBE0": 0.58, "r²SCAN": 0.565, "PBEsol": 0.526}, "spin_in_its_sphere_in_HSE06": {"s": 0.014, "p": 0.387, "d": 0.003}, "isotropic_a_MHz": {"HSE06": 27.6, "DD-PBE0": 24.8, "r²SCAN": 51.2, "PBEsol": 26.0}, "axial_b_MHz": {"HSE06": 62.9, "DD-PBE0": 62.5, "r²SCAN": 60.3, "PBEsol": 56.3}, "principal_values_in_HSE06_MHz": [153, -35.6, -35.1], "axis_of_b_in_HSE06": "0.24 0.66 0.71", "quadrupole_coupling_eQVzz/h_MHz": {"HSE06": -31.6, "DD-PBE0": -31.3, "r²SCAN": -29.5, "PBEsol": -27.8}, "η_in_HSE06": 0.12}, {"nucleus": "⁴³Ca", "count": 1, "role": "the defect's own", "place_Å": "-0.40 -0.34 -1.59", "from_the_nearest_atom_with_the_most_spin_Å": 2.9, "neighbours": "6 O at 2.19 to 2.40 Å and 1 S at 2.90 Å", "spin_on_each_atom": {"HSE06": 0.018, "DD-PBE0": 0.018, "r²SCAN": 0.017, "PBEsol": 0.018}, "spin_in_its_sphere_in_HSE06": {"s": 0.001, "p": 0.001, "d": 0.006}, "isotropic_a_MHz": {"HSE06": -2.18, "DD-PBE0": -2.09, "r²SCAN": -2.11, "PBEsol": -1.6}, "axial_b_MHz": {"HSE06": -0.95, "DD-PBE0": -0.94, "r²SCAN": -0.98, "PBEsol": -0.87}, "principal_values_in_HSE06_MHz": [-4.07, -1.25, -1.22], "axis_of_b_in_HSE06": "0.20 0.18 0.96", "quadrupole_coupling_eQVzz/h_MHz": {"HSE06": -3.47, "DD-PBE0": -3.46, "r²SCAN": -3.42, "PBEsol": -3.25}, "η_in_HSE06": 0.61}, {"nucleus": "¹⁷O", "count": 1, "place_Å": "-0.20 1.43 3.06", "from_the_nearest_atom_with_the_most_spin_Å": 2.35, "neighbours": "3 Hf at 2.05 to 2.25 Å and 1 S at 2.35 Å", "spin_on_each_atom": {"HSE06": 0.267, "DD-PBE0": 0.267, "r²SCAN": 0.264, "PBEsol": 0.256}, "spin_in_its_sphere_in_HSE06": {"s": 0.008, "p": 0.232}, "isotropic_a_MHz": {"HSE06": -56.6, "DD-PBE0": -54.3, "r²SCAN": -66.5, "PBEsol": -38.4}, "core's_part_of_a_in_HSE06_MHz": 38.7, "axial_b_MHz": {"HSE06": -45.1, "DD-PBE0": -44.9, "r²SCAN": -44.1, "PBEsol": -40.7}, "principal_values_in_HSE06_MHz": [-147, -11.8, -11.0], "axis_of_b_in_HSE06": "-0.27 0.61 0.75", "quadrupole_coupling_eQVzz/h_MHz": {"HSE06": -2.86, "DD-PBE0": -2.86, "r²SCAN": -2.83, "PBEsol": -2.67}, "η_in_HSE06": 0.31}, {"nucleus": "¹⁷O", "count": 1, "place_Å": "-1.58 -1.91 -0.30", "from_the_nearest_atom_with_the_most_spin_Å": 2.94, "neighbours": "3 Hf at 2.09 to 2.20 Å and 1 Ca at 2.35 Å", "spin_on_each_atom": {"HSE06": 0.037, "DD-PBE0": 0.037, "r²SCAN": 0.04, "PBEsol": 0.043}, "spin_in_its_sphere_in_HSE06": {"s": 0.002, "p": 0.027}, "isotropic_a_MHz": {"HSE06": -13.6, "DD-PBE0": -13.3, "r²SCAN": -15.4, "PBEsol": -11.1}, "core's_part_of_a_in_HSE06_MHz": 4.38, "axial_b_MHz": {"HSE06": -5.47, "DD-PBE0": -5.54, "r²SCAN": -6.12, "PBEsol": -6.23}, "principal_values_in_HSE06_MHz": [-24.5, -8.16, -8.11], "axis_of_b_in_HSE06": "0.61 0.67 0.42", "quadrupole_coupling_eQVzz/h_MHz": {"HSE06": 0.65, "DD-PBE0": 0.64, "r²SCAN": 0.67, "PBEsol": 0.62}, "η_in_HSE06": 0.31}, {"nucleus": "¹⁷O", "count": 1, "place_Å": "1.05 -2.42 1.26", "from_the_nearest_atom_with_the_most_spin_Å": 2.57, "neighbours": "3 Hf at 2.08 to 2.15 Å", "spin_on_each_atom": {"HSE06": 0.029, "DD-PBE0": 0.029, "r²SCAN": 0.033, "PBEsol": 0.038}, "spin_in_its_sphere_in_HSE06": {"s": 0.001, "p": 0.023}, "isotropic_a_MHz": {"HSE06": -7.37, "DD-PBE0": -7.17, "r²SCAN": -8.59, "PBEsol": -5.79}, "core's_part_of_a_in_HSE06_MHz": 3.82, "axial_b_MHz": {"HSE06": -4.93, "DD-PBE0": -5.02, "r²SCAN": -5.66, "PBEsol": -5.93}, "principal_values_in_HSE06_MHz": [-17.2, -2.58, -2.31], "axis_of_b_in_HSE06": "-0.58 0.76 -0.31", "quadrupole_coupling_eQVzz/h_MHz": {"HSE06": -1.4, "DD-PBE0": -1.36, "r²SCAN": -1.23, "PBEsol": -1.13}, "η_in_HSE06": 0.93}, {"nucleus": "¹⁷⁷Hf", "count": 1, "place_Å": "2.33 -0.82 0.62", "from_the_nearest_atom_with_the_most_spin_Å": 2.47, "neighbours": "6 O at 2.03 to 2.20 Å and 1 S at 2.47 Å", "spin_on_each_atom": {"HSE06": 0.0, "DD-PBE0": 0.0, "r²SCAN": -0.002, "PBEsol": 0.003}, "spin_in_its_sphere_in_HSE06": {"p": -0.001, "d": -0.002}, "isotropic_a_MHz": {"HSE06": -13.6, "DD-PBE0": -13.3, "r²SCAN": -16.7, "PBEsol": -10.7}, "axial_b_MHz": {"HSE06": -0.74, "DD-PBE0": -0.72, "r²SCAN": -0.86, "PBEsol": -0.52}, "principal_values_in_HSE06_MHz": [-15.1, -13.3, -12.5], "axis_of_b_in_HSE06": "0.76 -0.51 -0.40"}, {"nucleus": "¹⁷⁷Hf", "count": 1, "place_Å": "-1.27 -0.28 3.63", "from_the_nearest_atom_with_the_most_spin_Å": 2.75, "neighbours": "7 O at 2.05 to 2.25 Å and 1 S at 2.75 Å", "spin_on_each_atom": {"HSE06": -0.007, "DD-PBE0": -0.006, "r²SCAN": -0.006, "PBEsol": -0.004}, "spin_in_its_sphere_in_HSE06": {"d": -0.006}, "isotropic_a_MHz": {"HSE06": -11.1, "DD-PBE0": -10.9, "r²SCAN": -11.0, "PBEsol": -9.17}, "axial_b_MHz": {"HSE06": 0.32, "DD-PBE0": 0.31, "r²SCAN": 0.3, "PBEsol": 0.23}, "principal_values_in_HSE06_MHz": [-11.7, -11.1, -10.5]}, {"nucleus": "¹⁷O", "count": 1, "place_Å": "1.52 -1.35 -1.17", "from_the_nearest_atom_with_the_most_spin_Å": 3.11, "neighbours": "2 Hf at 1.97 to 2.03 Å and 1 Ca at 2.22 Å", "spin_on_each_atom": {"HSE06": 0.018, "DD-PBE0": 0.018, "r²SCAN": 0.019, "PBEsol": 0.022}, "spin_in_its_sphere_in_HSE06": {"s": 0.001, "p": 0.013}, "isotropic_a_MHz": {"HSE06": -5.74, "DD-PBE0": -5.62, "r²SCAN": -6.7, "PBEsol": -4.81}, "core's_part_of_a_in_HSE06_MHz": 2.04, "axial_b_MHz": {"HSE06": -2.71, "DD-PBE0": -2.74, "r²SCAN": -2.98, "PBEsol": -3.08}, "principal_values_in_HSE06_MHz": [-11.2, -3.06, -2.99], "axis_of_b_in_HSE06": "0.66 -0.37 -0.65", "quadrupole_coupling_eQVzz/h_MHz": {"HSE06": -1.14, "DD-PBE0": -1.11, "r²SCAN": -1.07, "PBEsol": -0.99}, "η_in_HSE06": 0.7}], "agreement_between_methods": {"about": "Each is against HSE06. The overlap is 1 − Σ|s − s′|/Σ(|s| + |s′|) over all atoms, and is 1 where their spins are the same. The counts and the mean are over the shells above that have a principal value of 5 MHz or more in HSE06, and the mean is of the changes' sizes, in the principal value whose axis lies nearest to that of HSE06's largest. DD-PBE0 has nearly HSE06's share of exact exchange in this host, so their agreement is little test.", "DD-PBE0": {"overlap_of_the_atoms'_spins": 0.99, "shells_with_the_same_sign_of_a": "7 of 7", "same_strongest_shell": true, "mean_change_in_the_largest_principal_value_percent": 1}, "r²SCAN": {"overlap_of_the_atoms'_spins": 0.97, "shells_with_the_same_sign_of_a": "7 of 7", "same_strongest_shell": true, "mean_change_in_the_largest_principal_value_percent": 12}, "PBEsol": {"overlap_of_the_atoms'_spins": 0.93, "shells_with_the_same_sign_of_a": "7 of 7", "same_strongest_shell": true, "mean_change_in_the_largest_principal_value_percent": 11}}, "host_crystal": {"space_group": "P2_1/c", "primitive_cell_Å": ["5.1136 0.0000 -0.0068", "0.0000 5.1816 0.0000", "-0.8647 0.0000 5.2237"], "supercell_matrix": [[-1, 2, -1], [1, 2, 1], [2, -1, -1]], "nearest_image_Å": 12.4}, "run_times": ["a rough start in PBEsol or PBEsol+U, an HSE06 relaxation, and the couplings in HSE06 and then in the three other methods, in VASP (144 atoms): 6,892 s on 16 vCPUs (AMD EPYC)."]}